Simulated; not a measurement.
{"formula": "Mn3OF5", "space_group": "P1", "property": "Bader charges", "method": {"name": "r²SCAN+U (U = 1.7 eV on Mn), with Bader's analysis of the density", "program": "our DFT code", "known_error": "In our tests on over 100 crystals, our DFT code's and VASP's mean charges of an element differed by 0.01 e in the median, and by about 0.3 e at most, in perchlorates, where our DFT code's match a calculation with all the electrons."}, "notes": ["Sites are numbered by element in the order of the structure's list, and are given only where an element's atoms differ by 0.05 e or more.", "A Bader charge is not an oxidation state: in a salt it's usually smaller, and in an alloy it also counts how the atoms share the space.", "Our own script averages the atoms' charges, and gives any maximum of the density on a bond between two like atoms of a non-metal or metalloid to those atoms.", "Electrons between the atoms, as in an electride, count as an atom's unless the density has a maximum there.", "The remaining notes are on the crystal's structure and ground state.", "r²SCAN+U can choose the wrong magnetic order, or give one to a crystal that really has none."], "caution": "The crystal's structure or ground state is in some doubt; see the notes after the results.", "values": {"mean_charges_e": {"Mn": 1.75, "O": -1.18, "F": -0.81}, "charges_of_unlike_sites_e": {"Mn1": 1.66, "Mn2": 1.72, "Mn3": 1.78, "Mn4": 1.76, "Mn5": 1.7, "Mn6": 1.87}, "mean_basin_volumes_Å3": {"Mn": 9.4, "O": 14.3, "F": 13.7}}, "structure": {"cell": {"a": 5.796, "b": 5.808, "c": 7.464, "alpha": 73.66, "beta": 73.03, "gamma": 70.84}, "sites": [["Mn", "1a", 0, 0, 0], ["Mn", "1a", 0.0116, 0.0249, 0.5], ["Mn", "1a", 0.3188, 0.3387, 0.1773], ["Mn", "1a", 0.3616, 0.3549, 0.6707], ["Mn", "1a", 0.6786, 0.655, 0.8226], ["Mn", "1a", 0.7007, 0.6412, 0.3487], ["O", "1a", 0.5952, 0.558, 0.6183], ["O", "1a", 0.9841, 0.3648, 0.3365], ["F", "1a", 0.0517, 0.6637, 0.6743], ["F", "1a", 0.1253, 0.1324, 0.6995], ["F", "1a", 0.2302, 0.2405, 0.9714], ["F", "1a", 0.3113, 0.698, 0.9939], ["F", "1a", 0.4016, 0.945, 0.3344], ["F", "1a", 0.4395, 0.4241, 0.3696], ["F", "1a", 0.65, 0.0307, 0.6857], ["F", "1a", 0.6789, 0.2958, 0.0078], ["F", "1a", 0.7737, 0.741, 0.055], ["F", "1a", 0.9179, 0.9, 0.3019]], "relaxed_in": "r²SCAN+U (U = 1.7 eV on Mn)", "starting_structure": "a calculated one from the Materials Project"}, "ground_state": {"method": "r²SCAN+U", "program": "our DFT code", "energy_above_hull_meV_per_atom": 43, "magnetic_order": "ferrimagnetic", "kind_of_order_is_decided_in_this_method": false}, "notes_on_the_results": {"notes": ["The remaining notes are on the crystal's structure and ground state.", "Another structure of this formula, one from the Materials Project in space group C2/m, lies 22 meV per atom below the crystal.", "The magnetic order is undecided, since the lowest states are too close to rank with confidence.", "The crystal comes out as a metal with its U, which suits insulators: a U favours moments, and an order of charges or orbitals that would open a gap can be missed."]}, "run_times": {"this_property": ["Our DFT code, r²SCAN+U single point with Bader charges (18 atoms, 432 k-points, spin-polarised): 4.8 min on 16 vCPUs (Intel Xeon)."]}}